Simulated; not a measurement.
{"formula": "Mg2Ir3Zn6", "space_group": "C2/m", "property": "Mössbauer parameters", "of": {"nucleus": "193Ir"}, "method": {"name": "r²SCAN", "program": "dft", "known_error": "These runs use's own PAW data, which differ from the ground state's."}, "notes": ["Spin–orbit coupling is left out, which can move the gradients at and beside Ir. In our tests it moved some heavy elements' by next to nothing, and Bi's in Bi₂Se₃ by over half."], "values": {"sites": {"Ir1": {"isomer_shift_mm_per_s": -0.58, "quadrupole_splitting_mm_per_s": -2.58, "Vzz_1e21_V_per_m2": -16.7, "asymmetry": 0.07, "Vzz_axis": "at 85° to its shortest bond (to Zn)"}, "Ir2": {"isomer_shift_mm_per_s": -0.42, "quadrupole_splitting_mm_per_s": -2.16, "Vzz_1e21_V_per_m2": -13.7, "asymmetry": 0.37, "Vzz_axis": "along its bonds to Ir and Zn"}}, "mean_isomer_shift_mm_per_s": -0.48}, "structure": {"cell": {"a": 8.892, "b": 3.689, "c": 9.782, "beta": 102.94}, "sites": [["Mg", "4i", 0.1841, 0, 0.2719], ["Ir", "2a", 0, 0, 0], ["Ir", "4i", 0.0886, 0, 0.6445], ["Zn", "4i", 0.2696, 0, 0.9139], ["Zn", "4i", 0.3696, 0, 0.5378], ["Zn", "4i", 0.4522, 0, 0.1752]], "relaxed_in": "r²SCAN", "starting_structure": "a calculated one from the Alexandria database"}, "ground_state": {"method": "r²SCAN", "program": "dft", "energy_above_hull_meV_per_atom": 73, "magnetic_order": "none"}, "notes_on_the_results": {"notes": ["The parameters are for atoms at rest. Velocities are for the γ ray of 73 keV. The splitting has the sign of eQVzz, for the ground level's tabulated quadrupole moment Q of +751 mb (Stone, IAEA, INDC(NDS)-0833, 2021). A site's number counts its element's sites in the structure's order.", "By Löwdin's projections in the DFT code, Ir1's d orbitals hold 8.66 electrons, and dxy + dx²−y² − (dxz + dyz)/2 − dz² is +0.03, with z along the axis of Vzz; Ir2's d orbitals hold 8.65 electrons, and dxy + dx²−y² − (dxz + dyz)/2 − dz² is +0.06, with z along the axis of Vzz. These counts move charge from anions to cations, so they compare only between sites with like neighbours, and to about 0.03 electron. A positive imbalance makes Vzz more positive, but uneven p orbitals, which aren't counted, often outweigh it.", "The isomer shift is against Ir metal, from the density at the nucleus by a straight line that is fitted to the measured shifts of 7 sites. So few sites make the known error itself unsure, and five of them are complex ions, which we calculated in salts of our own choice."]}, "run_times": {"this_property": ["r²SCAN single point with electric field gradients (11 atoms, 1,296 k-points): 44 s on 4 vCPUs (Intel Xeon).", "r²SCAN single point with electric field gradients on a coarser k-mesh as a check (11 atoms, 540 k-points): 27 s on 4 vCPUs (Intel Xeon).", "r²SCAN single point (11 atoms, 540 k-points): 20 s on 16 vCPUs (AMD EPYC).", "Together these used 10 vCPU-minutes."]}}